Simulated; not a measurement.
{"formula": "BaLaAlTe4", "space_group": "P2_1/m", "property": "spin–orbit splittings at the band edges", "method": {"name": "r²SCAN with spin–orbit coupling", "program": "dft", "known_error": "In our tests on 11 semiconductors with no atom heavier than tellurium, r²SCAN's split-off energies were typically 5% under the measured ones (in Carrier and Wei, arXiv:cond-mat/0403409), while its gaps are usually too narrow, and its spin splittings have had only one test against measurement (Sakano et al., arXiv:1205.3005)."}, "notes": ["The bands, and so the gap, were made self-consistent with spin–orbit coupling, with no atom moved.", "The crystal has an inversion, which with time reversal keeps every level twofold, so no band's spins are split.", "Coordinates of k are in the reciprocal axes of the conventional cell.", "The remaining notes are on the crystal's structure and ground state.", "Without spin–orbit coupling, a narrow gap in r²SCAN+rVV10 of a compound of Sb, Te, Hg or Tl can be too wide as well as too narrow.", "With spin–orbit coupling a gap in r²SCAN+rVV10 is usually too narrow, so it needn't be nearer the real one than the gap without."], "structure": {"cell": {"a": 7.41, "b": 7.55, "c": 9.307, "beta": 107.71}, "sites": [["Ba", "2e", 0.2405, 0.25, 0.0587], ["La", "2e", 0.2339, 0.25, 0.558], ["Al", "2e", 0.7724, 0.25, 0.684], ["Te", "2e", 0.5703, 0.25, 0.4046], ["Te", "2e", 0.5831, 0.25, 0.8756], ["Te", "4f", 0.0126, 0.5108, 0.7342]], "relaxed_in": "r²SCAN+rVV10", "starting_structure": "a calculated one from the Alexandria database"}, "values": {"r²SCAN_gap_without_the_coupling_eV": 1.01, "r²SCAN_gap_with_the_coupling_eV": 0.88, "valence_top_at": "Γ", "conduction_bottom_at": "zone-boundary point k = (0.5, 0, 0)", "valence_spin_splitting_meV": 0, "valence_spin_splitting_coefficient_α_eV_Å": 0, "conduction_spin_splitting_meV": 0, "conduction_spin_splitting_coefficient_α_eV_Å": 0}, "ground_state": {"method": "r²SCAN+rVV10", "program": "dft", "energy_above_hull_meV_per_atom": 40, "magnetic_order": "none"}, "notes_on_the_results": {"notes": ["Without the coupling, neither edge is a threefold level that lies clear of the other bands, so no split-off energy is given."]}, "run_times": {"this_property": ["r²SCAN single point (14 atoms, 3×3×3 k-mesh): 13 s on 4 vCPUs (AMD EPYC).", "r²SCAN single point (14 atoms, 80 k-points): 10 s on 16 vCPUs (AMD EPYC).", "r²SCAN single point with band energies, 2 runs (14 atoms, 3×3×3 k-mesh): 14 s (bands at 38 k-points) and 17 s (bands at 76 k-points) on 16 vCPUs (AMD EPYC).", "r²SCAN single point with band energies (14 atoms, 3×3×3 k-mesh, bands at 10 k-points): 25 s on 4 vCPUs (AMD EPYC).", "r²SCAN+SOC single point with band energies (14 atoms, 3×3×3 k-mesh, with a search for the band edges over many further k-points): 25 s on 16 vCPUs (AMD EPYC).", "Together these used 20 vCPU-minutes."]}}